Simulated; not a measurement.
{"formula": "Cu2MgSnS4", "space_group": "I-42m", "property": "point defect", "of": {"defect": "Mg on Cu's site"}, "method": {"name": "r²SCAN supercell at one k-point, searched from several starting structures in PBEsol, corrected for its size, and set against HSE06's band edges", "program": "VASP 6.6.1, with our DFT code for the band edges and the permittivity, and pydefect 0.10.1 for the correction"}, "notes": ["Charges from +1 to −1 were calculated, in a supercell of 48 atoms whose images lie 10.3 Å apart. There, at one mean-value k-point, away from Γ, VASP relaxed ten defect structures with PBEsol, and then, with r²SCAN, the best at each charge that the defect held. A relaxation stops, often at its first step in the second functional, once it is predicted to gain under 4 meV more in the first or 8 meV in the second, and that gain is counted. One that runs out of steps may have up to 50 meV left. The size correction (after Kumagai and Oba) uses a static permittivity of 9.9 to 10.2 by axis.", "Only the nearest neighbours are listed, so longer bonds may be left out.", "The remaining notes are on the crystal's structure and ground state.", "r²SCAN puts Cu's and Ag's filled d levels too high, so such a compound's gap is typically 0.6 to 1.1 eV too narrow, and can close."], "caution": "Some of these results are doubtful; see the notes after them.", "values": {"host_band_gap_eV": 1.48, "stable_charges": [1, 0], "further_charges_may_be_stable": true, "transition_levels": [{"charges": "+1/0", "above_valence_band_eV": null, "below_conduction_band_eV": null}], "formation_energy_with_fermi_level_at_valence_band_top_eV": {"+1": -0.28, "0": null}, "formation_energy_with_fermi_level_in_mid_gap_eV": 0.46, "growth_for_these_energies": {"favours_the_defect": "most", "chemical_potentials_from_elements_at_0_K_eV": {"Mg": -2.52, "Cu": 0.0}, "in_equilibrium_with": ["the phases into which the crystal would decompose, in its place", "solid MgS from the Materials Project", "solid SnS from the Materials Project", "solid Cu₃SnS₄ from Alexandria"]}}, "structure": {"cell": {"a": 5.523, "c": 10.813}, "sites": [["Cu", "4d", 0, 0.5, 0.25], ["Mg", "2a", 0, 0, 0], ["Sn", "2b", 0, 0, 0.5], ["S", "8i", 0.2484, 0.2484, 0.3641]], "relaxed_in": "r²SCAN", "starting_structure": "a calculated one, made by putting other elements into a structure from the Materials Project or the Crystallography Open Database and relaxing it with the learned potential PET-OMat"}, "ground_state": {"method": "r²SCAN", "program": "our DFT code", "energy_above_hull_meV_per_atom": 19, "magnetic_order": "none"}, "notes_on_the_results": {"notes": ["Aligned by the mean electrostatic potential, HSE06's valence-band top lies 0.73 eV below r²SCAN's, and its conduction-band bottom 0.11 eV above r²SCAN's, whose gap is 0.64 eV with the supercell's settings. These values leave out spin–orbit coupling, which narrows the ground state's gap by 0.03 eV. Unless it is said below, a deep level stays put while those edges move, so its depth changes by that edge's shift.", "The level (+1/0) isn't settled: at a charge of 0, the search for a trapped electron found only one that has at most a quarter of its orbital on any one atom, and whose depth this method can't give. It isn't known whether the defect can turn negative.", "At a charge of +1, it has 4 S at 2.42 Å, where Cu had 4 S at 2.31 Å.", "These energies put the crystal 19 meV per atom above its competing phases of other formulas, which is within the functional's error, so it is taken as level with them, which narrows the chemical potentials' range or fixes them.", "At a charge of −1 the extra electrons spread widely from each of the search's usual starting structures that settled in PBEsol, whose conduction band lies too low. So three distorted starting structures were relaxed again at a k-point where that band lies 0.28 eV higher. None gave a settled structure with those electrons localised in the gap. A DX centre isn't ruled out.", "These further numbers aren't settled. By r²SCAN's own states, at +1, 0 and −1, (+1/0) lies 0.30 eV inside the conduction band. A carrier in a wide orbital is counted from its band edge there, and moves with it from r²SCAN to HSE06. The energy of an electron in a wide orbital depends on the cell. At its one k-point, the perfect crystal's lowest empty level lies 0.64 eV above the conduction-band bottom. At a charge of 0 the search for a trapped electron found one that is bound by 0.00 eV, but only 24% of it lies on its leading atom. The distortion that traps the electron costs 0.37 eV, so that its light would peak at 1.10 eV.", "These numbers aren't settled, and are only for information. With the Fermi level at the valence-band top, the formation energy came out at 1.17 eV or less at a charge of 0. A bound isn't a run's energy, but that of the next charge with a weakly bound carrier added.", "With the Fermi level at the valence-band top, the formation energy is 3.47 eV at a charge of −1. By these runs that charge is never stable, and in a larger cell the defect may not keep it.", "With the Fermi level less than 0.28 eV above the valence-band top its energy is below zero, so it would form until it had pushed the Fermi level back."], "on_the_method": {"known_error": "This sort of defect wasn't checked systematically, but donors' levels deeper than 0.1 eV were 0.4 eV from measured ones on average, and anion vacancies' 0.6 eV; formation energies were 0.5 eV off for Schottky and Frenkel pairs, nearly all in halides, and a like calculation of neutral oxygen vacancies was 0.8 eV off."}}, "run_times": {"this_property": ["Our DFT code, HSE06 single point with band energies (8 atoms, 5×5×5 k-mesh, bands at 1 k-point): 47 s on 16 vCPUs (AMD EPYC).", "Our DFT code, r²SCAN single point with band energies (8 atoms, 147 k-points, bands at 4 k-points): 9 s on 4 vCPUs (AMD EPYC).", "Our DFT code, r²SCAN DFPT Γ-point phonons, permittivity and Born charges with their ground state (8 atoms, 245 k-points, 980-point k-mesh for the density and further k-points of its own for the field's response): 80 s on 16 vCPUs (AMD EPYC).", "pydefect, finite-size charge corrections, 12 runs: 1 to 2 s each on 4 vCPUs (Intel Xeon), summing to 22 s.", "Its runs, timed or not, include those on the perfect crystal, and any on an element, but not those behind its hull of competing phases."]}}